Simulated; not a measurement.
{"title": "The residual resistivity of IrSi (MnP type) with a long-range order of 0.76", "composition, at.%": {"Si": 50.0, "Ir": 50.0}, "the perfect crystal": "IrSi (MnP type), Pnma (62)", "series": ["The residual resistivity of IrSi (MnP type) as it loses its order", "The residual resistivity of silicides with a long-range order of about 0.75"], "method": "The Kubo–Greenwood formula, summed by our own script on the levels and velocities of plane-wave PAW DFT in VASP 6.6.1, in r²SCAN, PBEsol and LDA, all on structures that PBEsol relaxed at 400 eV on 2×2×2 k-points. Each method has one self-consistent run on each cell, on 8 other inequivalent k-points, at 400 eV, with a Gaussian smearing of 0.1 eV and the PBE PAW datasets Si and Ir. The runs have no spin, and no moments were tried. A periodic cell conducts perfectly by itself, so each one's conductivity, as a mean over directions, was summed with an added scattering rate η of 0.1 to 0.5 eV (a Lorentzian's half width), and fitted to 1/(ρ + aη) + cη. The result is the cells' mean ρ, and the extrapolation is our own. The atoms are at rest, so it leaves out phonons, as well as grain boundaries, surfaces, spin–orbit coupling and localisation beyond the cell.", "structures found by": "Three supercells of different shapes each had 100 Si and 100 Ir sites. In each, 12 random atoms of each element swapped places. The long-range order is 1 less the shares of each element's sites that hold the other, so that 0 is random. Each cell was shaken and relaxed on the learned potential PET-MAD, and PBEsol then relaxed its atoms and its cell. The disorder is frozen in, and wasn't annealed. We didn't calculate whether the crystal would hold so much, or would hold it in this form, so a real film may instead have other defects, clusters or a second phase.", "our tests": "We compared about 680 of our results with about 3 defects for each 100 sites, in PBEsol, with the dilute limit by another method and program, which they needn't match exactly. In hosts with ample carriers, about 530 defects with no spin gave a median of 0.99 times that limit, with four fifths between 0.78 and 1.22 times, and all between 0.3 and 2.5. Another 70 weak scatterers, whose limit is under 5 µΩ·cm, gave 0.8 to 2.3 times, and 34 that were run with spin 0.2 to 1.9. In semimetals and other hosts with few carriers, 46 gave 0.1 to 3.3 times. That leaves out the cases that we call unresolved and ten whose guests lay in another place, and no larger amount was compared. The functionals share these errors, so their spread is no bound on them.", "lab check": "This method narrowly passed its lab check on crystals. r²SCAN (or PBEsol, for three with moments) was off by a factor of 1.32 on average, where our limit for passing is 1.35, against the measured residual resistivities of 21 crystals with 2 to 26% of vacancies or solutes. It gave 0.6 to 1.3 times the measured value, but 3.5 times for one nitride whose perfect crystal is unstable. It put in the right order all ten pairs that differ only in amount, and whose measured values differ by over 20%. None had interstitials or exchanged atoms, and none was of NiAl, TiN, Ru, Mo, Rh or Ir.", "doubts": ["Some of these results are doubtful; see the notes after them."], "results": {"r²SCAN": {"the residual resistivity, in µΩ·cm": 354, "the same from each cell alone, µΩ·cm": [349, 327, 385], "the same from η of 0.2 to 0.6 eV, µΩ·cm": 343, "the same for the perfect crystal, which should give zero, µΩ·cm": 1.8, "states at the Fermi level, per eV and atom": 0.3, "the perfect crystal's states there": 0.33, "energy over the perfect crystal, eV per atom": 0.242}, "PBEsol": {"the residual resistivity, in µΩ·cm": 329, "the same from each cell alone, µΩ·cm": [323, 303, 360], "the same from η of 0.2 to 0.6 eV, µΩ·cm": 319, "the same for the perfect crystal, which should give zero, µΩ·cm": 2.3, "states at the Fermi level, per eV and atom": 0.33, "the perfect crystal's states there": 0.36, "energy over the perfect crystal, eV per atom": 0.229}, "LDA": {"the residual resistivity, in µΩ·cm": 323, "the same from each cell alone, µΩ·cm": [317, 299, 354], "the same from η of 0.2 to 0.6 eV, µΩ·cm": 314, "the same for the perfect crystal, which should give zero, µΩ·cm": 2.3, "states at the Fermi level, per eV and atom": 0.33, "the perfect crystal's states there": 0.36, "energy over the perfect crystal, eV per atom": 0.23}}, "the methods' range, as % of their mean": 9, "each element's rough share of the states at the Fermi level within the atoms' spheres, in r²SCAN, %": {"Si": 11, "Ir": 89}, "the relaxed cells, in PBEsol": {"density, g/cm³": 12.6, "the perfect crystal's density, g/cm³": 13.0, "swelling over the perfect crystal with as many sites, % by volume (unsure by 0.5 points or more)": 3.1, "the largest principal strain of any cell against the perfect crystal, at equal volumes, % (unsure by up to 2 points)": 10.1, "rms move of the atoms from their sites, Å": 0.47, "shortest and typical distance from an atom of the first element to the nearest of the second, Å": {"Ir–Ir": [2.47, 2.76], "Ir–Si": [2.26, 2.36], "Si–Si": [2.31, 2.66]}}, "the first cell": {"vectors, Å": [[-5.305, -3.562, 12.106], [-5.464, 14.236, -0.075], [-10.766, -7.013, -6.092]], "atoms, Å": [["Si", -9.57, -2.45, -2.65], ["Si", -7.14, -1.17, -3.23], ["Si", -14.29, -4.47, 6.52], ["Si", -10.91, -0.85, -0.82], ["Si", -10.02, 1.38, -2.67], ["Si", -11.83, -0.81, 8.57], ["Si", -6.99, 0.86, -0.45], ["Si", -14.52, -0.9, 6.3], ["Si", -11.09, -3.18, 7.33], ["Si", -15.33, 0.83, 3.56], ["Si", -11.66, 2.49, 2.58], ["Si", -12.52, 0.78, 5.49], ["Si", -14.33, 2.74, 0.53], ["Si", -9.96, 4.4, -2.71], ["Si", -12.07, 2.73, 8.18], ["Si", -14.51, 2.58, 6.43], ["Si", -15.03, 4.44, 3.79], ["Si", -11.74, 6.38, 2.42], ["Si", -12.65, 4.52, 5.36], ["Si", -14.43, 6.49, 0.52], ["Si", -10.7, 4.24, 1.38], ["Si", -10.24, 8.16, -2.75], ["Si", -12.11, 6.21, 8.63], ["Si", -6.9, 7.22, -1.25], ["Si", -9.68, -6.0, 3.39], ["Si", -11.54, 9.75, 2.48], ["Si", -12.54, 7.97, 5.64], ["Si", -8.81, -4.2, 0.23], ["Si", -4.49, -2.12, -2.36], ["Si", -11.25, 9.75, 8.58], ["Si", -8.79, -4.37, 6.39], ["Si", -4.76, -0.61, 0.09], ["Si", -9.57, -2.57, 3.4], ["Si", -6.25, -0.8, 2.51], ["Si", -6.76, -2.68, 5.3], ["Si", -8.64, -0.97, 0.56], ["Si", -9.99, -2.7, 9.37], ["Si", -5.94, -0.86, 8.63], ["Si", -1.76, 1.1, -0.61], ["Si", -8.99, -0.73, 6.65], ["Si", -7.62, -2.83, 7.75], ["Si", -9.8, 0.79, 3.52], ["Si", -6.46, 2.74, 2.64], ["Si", -7.08, 0.91, 5.67], ["Si", -8.86, 2.61, 0.45], ["Si", -9.74, 0.73, 9.35], ["Si", -6.39, 2.71, 8.8], ["Si", -7.34, 1.29, 11.85], ["Si", -9.22, 2.65, 6.43], ["Si", -5.13, 5.52, -0.87], ["Si", -9.7, 4.41, 3.86], ["Si", -6.49, 5.98, 2.72], ["Si", -7.18, 4.32, 5.59], ["Si", -9.34, 6.12, 0.08], ["Si", -10.07, 4.26, 9.37], ["Si", -17.11, -0.99, 2.41], ["Si", -18.03, -2.57, 5.71], ["Si", -9.04, 6.13, 6.63], ["Si", -9.74, 7.86, 3.36], ["Si", -7.05, 7.83, 5.78], ["Si", -8.72, 10.68, -0.04], ["Si", -8.02, 8.68, 1.59], ["Si", -16.99, 2.64, 2.52], ["Si", -9.05, 9.44, 6.48], ["Si", -4.32, -2.67, 3.62], ["Si", -6.66, 13.35, 2.29], ["Si", -7.4, 11.38, 5.39], ["Si", -16.92, 6.45, 2.02], ["Si", -17.93, 4.71, 5.06], ["Si", -3.62, -0.7, 6.54], ["Si", -16.11, 4.4, 1.12], ["Si", -19.15, 4.39, 1.74], ["Si", -13.09, -7.23, 3.78], ["Si", -4.39, 0.95, 3.44], ["Si", -12.31, -6.12, -0.58], ["Si", -15.27, -6.02, 3.51], ["Si", -11.49, -4.31, 2.6], ["Si", -12.08, -6.05, 5.63], ["Si", -14.39, -4.43, 0.29], ["Si", -4.46, 4.39, 3.58], ["Si", -11.95, -0.65, -3.59], ["Si", -12.63, -2.63, -0.43], ["Si", -3.69, 6.33, 0.94], ["Si", -15.13, -2.73, 3.42], ["Si", -11.69, -0.93, 2.55], ["Si", -12.64, -2.6, 5.4], ["Si", -15.33, 1.07, -2.15], ["Si", -11.99, 2.86, -3.53], ["Si", -12.51, 1.18, -0.43], ["Si", -14.61, 2.88, -5.81], ["Si", -15.68, 4.41, -2.94], ["Si", -11.84, 6.2, -3.87], ["Si", -12.5, 4.51, -0.28], ["Si", -19.67, 2.5, 6.07], ["Si", -13.63, 5.64, -2.09], ["Si", -9.81, -5.96, -2.42], ["Si", -16.81, 6.61, 8.49], ["Si", -12.34, 8.33, -0.65], ["Si", -14.92, -7.98, 6.28], ["Si", -13.46, 8.73, -4.31], ["Ir", -6.55, -1.75, -0.93], ["Ir", -10.63, -5.63, 7.47], ["Ir", -13.35, -6.56, 7.57], ["Ir", -8.8, -0.3, -1.74], ["Ir", -10.85, 2.93, -1.0], ["Ir", -13.45, -2.53, 7.74], ["Ir", -8.2, 2.68, -1.81], ["Ir", -10.64, 0.7, 1.14], ["Ir", -16.3, 2.69, 4.83], ["Ir", -13.38, 1.05, 1.8], ["Ir", -13.56, 2.58, 4.17], ["Ir", -7.37, 4.93, -0.46], ["Ir", -10.81, 0.85, 7.22], ["Ir", -11.33, 6.32, -1.48], ["Ir", -13.55, 0.75, 7.71], ["Ir", -8.66, 6.38, -2.47], ["Ir", -16.34, 6.37, 4.38], ["Ir", -13.69, 4.66, 1.78], ["Ir", -13.58, 6.42, 4.06], ["Ir", -14.68, 6.58, 6.43], ["Ir", -10.95, 4.61, 7.17], ["Ir", -10.75, 10.09, -1.33], ["Ir", -13.75, 4.52, 7.55], ["Ir", -8.28, 9.05, -1.7], ["Ir", -10.43, 8.03, 1.01], ["Ir", -10.7, -4.1, 4.93], ["Ir", -13.28, 8.28, 1.57], ["Ir", -7.92, -4.51, 4.2], ["Ir", -12.41, 7.9, 10.46], ["Ir", -10.7, 7.8, 7.27], ["Ir", -13.35, 8.33, 7.9], ["Ir", -8.08, -3.95, 9.87], ["Ir", -5.12, -2.67, 1.34], ["Ir", -10.75, -1.02, 4.86], ["Ir", -7.83, -2.79, 1.8], ["Ir", -7.99, -0.85, 4.35], ["Ir", -5.25, -2.59, 7.22], ["Ir", -5.46, 2.61, -1.38], ["Ir", -8.18, -1.15, 9.32], ["Ir", -5.19, 1.43, 1.12], ["Ir", -10.91, 2.6, 4.83], ["Ir", -7.95, 0.89, 1.86], ["Ir", -8.17, 2.51, 4.25], ["Ir", -5.31, 1.05, 7.33], ["Ir", -8.03, 1.23, 7.88], ["Ir", -8.35, 2.82, 10.37], ["Ir", -5.36, 4.38, 1.28], ["Ir", -10.86, 6.25, 4.73], ["Ir", -8.3, 4.34, 1.98], ["Ir", -8.1, 6.22, 4.38], ["Ir", -16.12, -2.82, 1.18], ["Ir", -10.95, 5.73, 10.97], ["Ir", -8.14, 4.17, 7.81], ["Ir", -8.27, 5.69, 10.1], ["Ir", -5.84, 9.37, 2.41], ["Ir", -5.91, 7.23, 0.87], ["Ir", -10.68, 9.66, 4.75], ["Ir", -7.97, 9.3, 4.2], ["Ir", -9.85, 7.88, 9.89], ["Ir", -18.24, 0.86, 5.13], ["Ir", -16.05, 0.9, 1.21], ["Ir", -10.96, 10.09, 10.93], ["Ir", -7.98, 7.88, 8.08], ["Ir", -18.95, 3.05, 3.76], ["Ir", -2.52, -1.18, 0.33], ["Ir", -5.49, 11.74, 0.8], ["Ir", -5.28, -0.76, 4.8], ["Ir", -7.92, 11.1, 2.15], ["Ir", -2.52, -0.92, 4.33], ["Ir", -14.69, -8.84, 4.0], ["Ir", -6.01, -0.39, 11.02], ["Ir", -11.48, -4.44, -3.67], ["Ir", -3.22, 2.8, 0.02], ["Ir", -10.11, -6.52, -4.75], ["Ir", -5.41, 2.6, 4.82], ["Ir", -2.62, 1.03, 1.91], ["Ir", -13.39, -4.4, -1.89], ["Ir", -10.53, -5.9, 1.04], ["Ir", -16.22, -4.27, 4.91], ["Ir", -13.25, -6.01, 1.72], ["Ir", -13.42, -4.6, 4.24], ["Ir", -10.76, -2.31, -4.78], ["Ir", -5.32, 6.1, 4.97], ["Ir", -13.42, -2.51, -4.03], ["Ir", -13.26, -0.69, -1.69], ["Ir", -14.27, -0.99, 0.7], ["Ir", -10.62, -2.48, 1.1], ["Ir", -16.28, -1.11, 4.72], ["Ir", -13.32, -3.04, 1.88], ["Ir", -13.52, -0.85, 4.01], ["Ir", -11.0, 1.1, -4.76], ["Ir", -16.18, 3.1, -0.95], ["Ir", -13.85, 1.35, -4.16], ["Ir", -13.56, 2.93, -1.76], ["Ir", -16.25, 0.81, 7.06], ["Ir", -15.86, 6.27, -1.37], ["Ir", -13.63, 4.59, -4.25], ["Ir", -16.55, 4.62, 7.08], ["Ir", -10.72, -4.06, -1.25], ["Ir", -8.0, -4.35, -2.01]]}, "notes_on_the_results": {"doubts": ["Above about 300 µΩ·cm, localisation and the functionals' too small gaps matter, so the true value may be far higher.", "In our other runs, in r²SCAN and PBEsol, this crystal distorted throughout a point defect's cell, so part of the value may come from the host's own distortion.", "In the relaxation up to 16% of a cell's atoms on sites moved by over 0.6 Å, so the lattice has partly rebuilt itself, and the name says only how it began.", "A cell changed its shape by 10%, which a film's surroundings might not allow."]}, "run_times": ["relaxations with the learned potential PET-MAD, and not DFT, 4 runs (200 atoms): 49 to 162 s each on 4 vCPUs (AMD EPYC, Intel Xeon).", "PBEsol relaxation, in VASP, 7 runs (200 atoms): 1,871 to 7,139 s each on 32 vCPUs (AMD EPYC, Intel Xeon).", "r²SCAN single point with optical matrix elements, in VASP, 6 runs (200 atoms): 1,287 to 5,604 s each on 32 vCPUs (AMD EPYC, Intel Xeon).", "PBEsol single point with optical matrix elements, in VASP, 6 runs (200 atoms): 1,130 to 2,200 s each on 32 vCPUs (AMD EPYC, Intel Xeon).", "LDA single point with optical matrix elements, in VASP, 6 runs (200 atoms): 1,239 to 2,536 s each on 32 vCPUs (AMD EPYC, Intel Xeon)."]}